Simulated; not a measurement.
{"formula": "LiInSn", "space_group": "F-43m", "property": "vacancy", "of": {"defect": "In vacancy", "charge": 0}, "method": {"name": "r²SCAN supercell, relaxed in a fixed cell", "program": "dft", "known_error": "In 25 pure metals the vacancy's energy was 0.3 eV from the measured one on average and up to 1.1 eV off; no alloy or metallic compound was checked, and of magnetic compounds only two oxides, whose O vacancies were 0.3 and 0.9 eV too high."}, "notes": ["The values leave out spin–orbit coupling.", "The remaining notes are on the crystal's structure and ground state.", "A real form can lie above another if it is made at high pressure or temperature. DFT can also misrank two forms, as r²SCAN puts rutile above anatase, and hcp Co above bcc."], "caution": "The crystal's structure or ground state is in some doubt; see the notes after the results.", "structure": {"cell": {"a": 6.713}, "sites": [["Li", "4a", 0, 0, 0], ["In", "4c", 0.25, 0.25, 0.25], ["Sn", "4b", 0.5, 0.5, 0.5]], "relaxed_in": "r²SCAN", "starting_structure": "a measured one from the Crystallography Open Database"}, "values": {"formation_energy_with_its_atom_put_in_its_element_eV": null, "element_as": null, "change_of_net_moment_muB": null}, "ground_state": {"method": "r²SCAN", "program": "dft", "energy_above_hull_meV_per_atom": 36, "magnetic_order": "none"}, "notes_on_the_results": {"notes": ["Its energy isn't settled. It seems to shift the Fermi level of so small a supercell, which can make its energy far too high. In a supercell of 48 atoms that repeats every 11.6 Å, the calculation gave 0.41 eV for the vacancy, against tetragonal In (space group I4/mmm). A lone vacancy's energy in this crystal may be very different, so nothing here counts as a value. A learned potential (PET-OMat) gave DFT its first guess.", "The remaining notes are on the crystal's structure and ground state.", "The crystal lies 36 meV per atom above another structure of this formula, one from the Materials Project in space group F-43m too but with its atoms arranged differently.", "The ground state's bands, in r²SCAN, touch or overlap only slightly, and that functional can close a real gap."]}, "run_times": {"this_property": ["The learned potential PET-OMat, relaxations of a supercell with a vacancy (47 atoms, 1 defect position): 24 s on 16 vCPUs (AMD EPYC).", "r²SCAN relaxation in a fixed cell, 2 runs (3×3×3 k-mesh): 17 s (47 atoms, 5 steps) and 28 s (48 atoms, 4 steps) on 16 vCPUs (Intel Xeon).", "r²SCAN relaxation in a fixed cell (47 atoms, 3×3×3 k-mesh, 9 steps): 1.7 min on 4 vCPUs (Intel Xeon 6975P-C).", "r²SCAN single point, 3 runs: from 6 s (3 atoms, 2,000 k-points) to 44 s (47 atoms, 3×3×3 k-mesh) on 4 vCPUs (Intel Xeon), summing to 58 s.", "r²SCAN single point (47 atoms, 5×5×5 k-mesh): 64 s on 16 vCPUs (Intel Xeon).", "Together these used 46 vCPU-minutes.", "Its runs, timed or not, include those on the perfect crystal, but not any shared ones behind its element's energy."]}}